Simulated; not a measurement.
{"formula": "La3TaO7", "space_group": "Cmcm", "property": "Bader charges", "method": {"name": "r²SCAN, with Bader's analysis of the density", "program": "our DFT code", "known_error": "In our tests on over 100 crystals, our DFT code's and VASP's mean charges of an element differed by 0.01 e in the median, and by about 0.3 e at most, in perchlorates, where our DFT code's match a calculation with all the electrons."}, "notes": ["A Bader charge is not an oxidation state: in a salt it's usually smaller, and in an alloy it also counts how the atoms share the space.", "Our own script averages the atoms' charges, and gives any maximum of the density on a bond between two like atoms of a non-metal or metalloid to those atoms.", "The values leave out spin–orbit coupling.", "The remaining notes are on the crystal's structure and ground state.", "In a wide-gap oxide of Ti, V, Nb, Ta, Mo or W, the gap in r²SCAN is typically 0 to 15% below the measured edge of absorption, by our tests."], "caution": "The crystal's structure or ground state is in some doubt; see the notes after the results.", "values": {"mean_charges_e": {"La": 2.16, "Ta": 3.01, "O": -1.35}, "mean_basin_volumes_Å3": {"La": 18.4, "Ta": 9.0, "O": 14.4}}, "structure": {"cell": {"a": 11.198, "b": 7.58, "c": 7.778}, "sites": [["La", "4a", 0, 0, 0], ["La", "8g", 0.2269, 0.2982, 0.25], ["Ta", "4b", 0, 0.5, 0], ["O", "4c", 0, 0.4375, 0.25], ["O", "8g", 0.1301, 0.0246, 0.25], ["O", "16h", 0.1242, 0.315, 0.533]], "relaxed_in": "r²SCAN", "starting_structure": "a calculated one from the Materials Project"}, "ground_state": {"method": "r²SCAN", "program": "our DFT code", "energy_above_hull_meV_per_atom": 0, "magnetic_order": "none"}, "notes_on_the_results": {"notes": ["The remaining notes are on the crystal's structure and ground state.", "Learned potentials relaxed some other structures of this formula and put them higher, and DFT didn't calculate them, so one may still be lower."]}, "run_times": {"this_property": ["Our DFT code, r²SCAN single point with Bader charges (22 atoms, 128 k-points): 32 s on 4 vCPUs (AMD EPYC)."]}}